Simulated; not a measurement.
{"formula": "CaSn4Se6", "space_group": "P1", "property": "electric field gradients and quadrupole couplings", "method": {"name": "r²SCAN+rVV10", "program": "dft", "known_error": "In our tests on 74 crystals, 83 quadrupole couplings of various elements lay typically 10% from the measured ones, and within 25% four times in five, though small ones can be far off."}, "notes": ["The gradients are for atoms at rest. Vzz is the tensor's principal value of largest size. A coupling is the size of eQVzz/h, for the isotope's tabulated quadrupole moment Q (Stone, IAEA, INDC(NDS)-0833, 2021). A site's number counts its element's sites in the structure's order.", "Spin–orbit coupling is left out, which can move the gradients at and beside Sn. In our tests it moved some heavy elements' by next to nothing, and Bi's in Bi₂Se₃ by over half."], "caution": "Some of these results are doubtful; see the notes after them.", "values": {"sites": {"Ca": {"Vzz_1e21_V_per_m2": 0.95, "asymmetry": 0.92, "Vzz_axis": "at 49° to its shortest bond (to Se)", "isotope": "43Ca", "quadrupole_coupling_size_MHz": 0.937, "highest_NQR_line_MHz": 0.183}, "Sn1": {"Vzz_1e21_V_per_m2": -15.1, "asymmetry": 0.6}, "Sn2": {"Vzz_1e21_V_per_m2": -4.71, "asymmetry": 0.92}, "Sn3": {"Vzz_1e21_V_per_m2": 12.0, "asymmetry": 0.72}, "Sn4": {"Vzz_1e21_V_per_m2": -12.7, "asymmetry": 0.15}, "Se1": {"Vzz_1e21_V_per_m2": -14.9, "asymmetry": 0.42}, "Se2": {"Vzz_1e21_V_per_m2": 10.9, "asymmetry": 0.9}, "Se3": {"Vzz_1e21_V_per_m2": 21.2, "asymmetry": 0.06}, "Se4": {"Vzz_1e21_V_per_m2": 24.6, "asymmetry": 0.45}, "Se5": {"Vzz_1e21_V_per_m2": -22.0, "asymmetry": 0.6}, "Se6": {"Vzz_1e21_V_per_m2": 43.4, "asymmetry": 0.19}}}, "structure": {"cell": {"a": 6.044, "b": 6.057, "c": 9.244, "alpha": 96.78, "beta": 110.47, "gamma": 92.47}, "sites": [["Ca", "1a", 0, 0, 0], ["Sn", "1a", 0.1033, 0.4103, 0.3163], ["Sn", "1a", 0.3164, 0.9596, 0.6809], ["Sn", "1a", 0.628, 0.8742, 0.2767], ["Sn", "1a", 0.7491, 0.5064, 0.6634], ["Se", "1a", 0.1097, 0.86, 0.3183], ["Se", "1a", 0.3076, 0.4304, 0.6344], ["Se", "1a", 0.5123, 0.0614, 0.0078], ["Se", "1a", 0.6843, 0.3467, 0.3747], ["Se", "1a", 0.7865, 0.932, 0.6579], ["Se", "1a", 1.0043, 0.488, 0.9379]], "relaxed_in": "r²SCAN+rVV10", "starting_structure": "a calculated one from the Alexandria database"}, "ground_state": {"method": "r²SCAN+rVV10", "program": "dft", "energy_above_hull_meV_per_atom": 118, "magnetic_order": "none"}, "notes_on_the_results": {"notes": ["Where the asymmetry is near 1, Vzz's sign and axis say little.", "The remaining notes are on the crystal's structure and ground state.", "At its size, the gap in r²SCAN+rVV10 is typically 20 to 40% too narrow, by our tests, and can be under half the real one."]}, "run_times": {"this_property": ["r²SCAN+rVV10 single point with electric field gradients (11 atoms, 144 k-points): 25 s on 16 vCPUs (AMD EPYC)."]}}